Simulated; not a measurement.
{"formula": "C10H10BrNS", "space_group": "P-1", "property": "effective masses", "method": {"name": "r²SCAN+rVV10 without spin–orbit coupling or phonons, as the bare bands' conductivity masses, averaged over each edge's carriers at 300 K", "program": "The DFT code and BoltzTraP2 26.3.1"}, "notes": ["A carrier's mass is the harmonic mean over directions.", "The distance to the next band is the least at one k-point, among the states within 0.1 eV of the edge.", "A density-of-states mass gives the effective density of states at 300 K, and can lie under the conductivity mass where a band isn't parabolic.", "Values are capped at 50 mₑ. A heavier mass is only rough, and the interpolation's noise can make it far too light.", "Coordinates of k are in the reciprocal axes of the conventional cell.", "The remaining notes are on the crystal's structure and ground state.", "In a crystal of molecules, the gap in r²SCAN+rVV10 was typically 35 to 45% narrower than by G₀W₀ in our tests."], "caution": "Some of these results are doubtful; see the notes after them.", "structure": {"cell": {"a": 7.431, "b": 8.076, "c": 8.91, "alpha": 100.92, "beta": 91.31, "gamma": 109.81}, "sites": [["C", "2i", 0.0109, 0.1958, 0.391], ["C", "2i", 0.0632, 0.2667, 0.546], ["C", "2i", 0.0895, 0.295, 0.2803], ["C", "2i", 0.1981, 0.4402, 0.587], ["C", "2i", 0.2103, 0.1617, 0.9055], ["C", "2i", 0.2109, 0.461, 0.8715], ["C", "2i", 0.2225, 0.4682, 0.3215], ["C", "2i", 0.2773, 0.5408, 0.4774], ["C", "2i", 0.3048, 0.3268, 0.8854], ["C", "2i", 0.3914, 0.7013, 0.7407], ["H", "2i", -0.0034, 0.1932, 0.632], ["H", "2i", 0.0437, 0.2358, 0.1599], ["H", "2i", 0.0541, 0.3979, 0.8595], ["H", "2i", 0.055, 0.114, 0.9078], ["H", "2i", 0.0953, 0.938, 0.6453], ["H", "2i", 0.2535, 0.576, 0.9693], ["H", "2i", 0.2865, 0.0717, 0.92], ["H", "2i", 0.2778, 0.549, 0.2374], ["H", "2i", 0.4594, 0.3705, 0.8793], ["H", "2i", 0.4572, 0.7958, 0.8472], ["N", "2i", 0.2674, 0.5379, 0.7351], ["S", "2i", 0.4346, 0.7541, 0.5669], ["Br", "2i", 0.3059, 0.87, 0.1707]], "relaxed_in": "r²SCAN+rVV10", "starting_structure": "a measured one from the Crystallography Open Database"}, "values": {"electron_mass_mₑ": 16, "electron_masses_by_direction_mₑ": {"at 3° from a": 6.2, "at 14° from [01−1]": "over 50", "at 18° from [011]": "over 50"}, "electron_density_of_states_mass_mₑ": 13, "effective_density_of_conduction_states_at_300_K_per_cm3": 1.1e+21, "conduction_bottom_at": "near k = (−0.05, 0.42, 0.24)", "distance_to_the_next_conduction_band_eV": 0.02, "hole_mass_mₑ": 26, "hole_masses_by_direction_mₑ": {"at 19° from [110]": 15, "at 5° from [011]": 33, "at 5° from [1−11]": "over 50"}, "hole_density_of_states_mass_mₑ": 18, "effective_density_of_valence_states_at_300_K_per_cm3": 1.9e+21, "valence_top_at": "near k = (0.15, 0.25, 0.33)", "distance_to_the_next_valence_band_eV": 0.0}, "ground_state": {"method": "r²SCAN+rVV10", "program": "dft", "energy_above_hull_meV_per_atom": 219, "magnetic_order": "none"}, "notes_on_the_results": {"notes": ["The conduction band comes within 0.02 eV of its bottom at the zone-boundary point k = (0, 0.5, 0) too.", "Electrons, whose edge lies at a point near k = (−0.05, 0.42, 0.24): 6.15 mₑ at 3° from a, 71 at 14° from [01−1] and 95 at 18° from [011], with a harmonic mean of 16.0. Their band comes within 0.02 eV of that edge at the zone-boundary point k = (0, 0.5, 0), where the gap counts as direct. Their density-of-states mass, with all bands and valleys, is 12.7 mₑ. At the edge's own wavevector, the next band lies 0.21 eV higher. Among the states within 0.1 eV of the edge, that vertical distance falls to about 0.02 eV.", "The valence band comes within 0.02 eV of its top at the zone-boundary point k = (0, 0.5, 0) too.", "Holes, whose edge lies at a point near k = (0.15, 0.25, 0.33): 15.4 mₑ at 19° from [110], 32.6 at 5° from [011] and 52 at 5° from [1−11], with a harmonic mean of 26.1. Their band comes within 0.02 eV of that edge at the zone-boundary point k = (0, 0.5, 0), where the gap counts as direct. Their density-of-states mass, with all bands and valleys, is 17.7 mₑ. At the edge's own wavevector, the next band lies 0.05 eV lower. Among the states within 0.1 eV of the edge, that vertical distance falls to zero.", "A check of the slopes at some points suggests that the interpolation makes the holes about 11% too heavy."], "on_the_method": {"known_error": "We have no test on crystals of molecules or on bands as narrow as its electrons' and holes', whose masses depend strongly on the functional, and whose real carriers often hop as small polarons."}}, "run_times": {"this_property": ["r²SCAN+rVV10 single point with band energies, 5 runs (46 atoms, 3×3×3 k-mesh): from 8 s (bands at 2 k-points) to 36 s (bands at 320 k-points) on 16 vCPUs (AMD EPYC), summing to 1.9 min.", "BoltzTraP2, band interpolation and Boltzmann transport (46 atoms, 8 bands, 322 irreducible k-points): 3 s on 4 vCPUs (AMD EPYC).", "Together these used 31 vCPU-minutes."]}}